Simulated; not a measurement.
{"formula": "NbW5", "space_group": "Cmmm", "property": "orbital make-up of the electronic states", "method": {"name": "r²SCAN, with Löwdin's projections of the states", "program": "our DFT code", "known_error": "In our tests on 61 crystals, our DFT code and VASP agreed within 0.05 eV on a centre and 1 point on a share nine times in ten, but another choice of orbitals often changes a share by 10 to 60% of itself, and typically moves a centre by 0.1 eV, or by 0.3 for an early metal's d and 0.7 for a metal's p."}, "notes": ["Our DFT code projects the states on free atoms' orbitals, made orthogonal by Löwdin's method, and our own script averages over energy, so counts and shares are approximate.", "A shell's centre is the mean energy of the middle 80% of its filled states, over all its element's atoms, and its marks are the means around their 10% and 90% points. Its count includes its share of the bonds, so a formally empty shell has one too.", "Energies are from the Fermi level, and states are counted down to −17 eV. A shell may have gaps between its marks, so its centre is a mean and needn't be a level. Weight in a distant band can pull a mark far out, and the centre too.", "Densities of states are of both spins, and are converged to about 5%, except beside narrow peaks and in dips. Those at the Fermi level are averaged over about 0.1 eV, so beside a steep edge they take in its tail.", "The rest of the states lies in shells that aren't named, such as most elements' outer s, or in no orbital, as between the atoms. Most metals' empty p shells aren't projected on, so their neighbours' counts and shares take in part of that weight.", "These states are calculated without spin–orbit coupling, which would split W 5d."], "caution": "The crystal's structure or ground state is in some doubt; see the notes after the results.", "values": {"filled_shells": {"Nb 4d": {"electrons_per_atom": 4.3, "centre_eV": -2.62, "lower_mark_eV": -4.9, "upper_mark_eV": -0.9}, "W 5d": {"electrons_per_atom": 4.9, "centre_eV": -2.87, "lower_mark_eV": -5.1, "upper_mark_eV": -1.1}}, "states_at_the_fermi_level_per_eV_per_atom": 0.35, "mean_states_per_eV_per_atom_in_ranges_from_the_fermi_level": {"−1.5 to 0 eV": 0.72, "−0.3 to 0 eV": 0.36, "0 to 0.3 eV": 0.37, "0 to 1.5 eV": 0.54}, "shares_at_the_fermi_level_percent": {"W 5d": 67, "Nb 4d": 12, "the rest": 20}, "states_at_the_fermi_level_per_eV_per_atom_of_its_element": {"Nb 4d": 0.26, "W 5d": 0.28}}, "structure": {"cell": {"a": 4.51, "b": 13.528, "c": 3.183}, "sites": [["Nb", "2a", 0, 0, 0], ["W", "2c", 0.5, 0, 0.5], ["W", "4i", 0, 0.3327, 0], ["W", "4j", 0, 0.1688, 0.5]], "relaxed_in": "r²SCAN", "starting_structure": "a calculated one from the Open Quantum Materials Database"}, "ground_state": {"method": "r²SCAN", "program": "our DFT code", "energy_above_hull_meV_per_atom": 9, "magnetic_order": "none"}, "notes_on_the_results": {"notes": ["Within 1.5 eV of the Fermi level the density of states, per eV and atom and averaged over about 0.1 eV, is highest (1.50) at the lower end of that range. Within 1.5 eV of the Fermi level it is lowest (0.34) at −0.05 eV.", "The remaining notes are on the crystal's structure and ground state.", "The crystal lies 9 meV per atom above another structure of this formula, one from Alexandria in space group Cmmm too but with its atoms arranged differently."]}, "run_times": {"this_property": ["Our DFT code, r²SCAN single point with density of states (6 atoms, 704 k-points, 4,725-point k-mesh for the density of states): 20 s on 16 vCPUs (AMD EPYC)."]}}